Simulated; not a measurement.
{"formula": "MgCdS2", "space_group": "C2/m", "property": "relaxed structure and formation energy", "method": {"name": "r²SCAN", "program": "dft", "known_error": "On compounds other than oxides and halides in our tests, it missed measured formation enthalpies by 0.06 eV per atom and volumes by 1.6% on average. Its competing phases and elements may have used any of our builds. Put on one zero, their energies agreed within 0.13 meV per atom in nine of ten, but about one magnetic run in fifty ended in another state."}, "notes": ["A learned potential took the relaxation's first steps, and DFT finished it. No distortion of lower symmetry was looked for, except any that an order of spins or orbitals brings, so the crystal may be unstable against one.", "The hull is built from a list of measured and predicted phases of these elements, in the same method. Most of those were relaxed by a learned potential and then loosely by DFT, which in a few left the potential's cell as it was.", "A label such as S1 counts that element's sites, in the structure's order.", "The formation energy is relative to hcp Mg, hcp Cd and orthorhombic S₈.", "The gap in r²SCAN is typically 20 to 30% too narrow, by our tests."], "values": {"formation_energy_eV_per_atom": -1.182, "energy_above_hull_meV_per_atom": 61, "cohesive_energy_eV_per_atom": 3.35, "band_gap_eV": 1.51, "gap_is_direct": false, "least_direct_gap_eV": 1.8, "density_g_per_cm3": 4.38, "volume_Å3_per_atom": 19.05, "magnetic_order": "none", "dimensions_of_bonding": 3, "is_polar": false, "nearest_neighbours_Å": {"Mg–S": 2.63, "Cd–S": 2.69}, "neighbours": {"Mg": "6 S at 2.63 to 2.66 Å [MgS₆ octahedron]", "Cd": "6 S (3 at 2.69 and 3 at 2.71 Å) [CdS₆ octahedron]", "S1": "2 Mg at 2.66 Å and 4 Cd at 2.69 Å", "S2": "4 Mg at 2.65 Å and 2 Cd at 2.69 Å", "S3": "3 Mg (2 at 2.63 and 1 at 2.64 Å) and 3 Cd at 2.71 Å"}, "shortest_distances_of_other_pairs_Å": {"Cd–Cd": 3.71, "Mg–Mg": 3.72, "Mg–Cd": 3.77}, "lowest_mixture_of_other_formulas": [{"formula": "CdS", "space_group": "P6_3mc", "share_of_atoms": 0.5, "formation_energy_eV_per_atom": -0.81, "structure_is_from": "the Materials Project"}, {"formula": "MgS", "space_group": "Fm-3m", "share_of_atoms": 0.5, "formation_energy_eV_per_atom": -1.677, "structure_is_from": "the Materials Project"}], "energy_above_that_mixture_meV_per_atom": 61}, "structure": {"cell": {"a": 12.523, "b": 3.773, "c": 6.55, "beta": 100.03}, "sites": [["Mg", "4i", 0.1222, 0, 0.3748], ["Cd", "4i", 0.3718, 0, 0.1247], ["S", "2a", 0, 0, 0], ["S", "2d", 0, 0.5, 0.5], ["S", "4i", 0.254, 0, 0.7371]], "relaxed_in": "r²SCAN", "before_relaxation": {"source": "a calculated one from the Alexandria database", "space_group": "C2/m", "cell": {"a": 12.601, "b": 3.792, "c": 6.589, "beta": 100.03}, "sites": [["Mg", "4i", 0.1216, 0, 0.3747], ["Cd", "4i", 0.3713, 0, 0.1248], ["S", "2a", 0, 0, 0], ["S", "2d", 0, 0.5, 0.5], ["S", "4i", 0.2544, 0, 0.7356]]}}, "notes_on_the_results": {"notes": ["Through its 6 S, Mg shares edges with 5 Mg and 7 Cd, and corners with 3 Mg (Mg–S–Mg 180°) and 3 Cd. Through its 6 S, Cd shares edges with 7 Mg and 5 Cd, and corners with 3 Mg and 3 Cd (Cd–S–Cd 180°).", "Another structure of this formula, one built by analogy in space group P-4m2, lies 43 meV per atom below the crystal. That structure has a formation energy of −1.226 eV per atom and 23.9 Å³ per atom, and is listed with 4 atoms in its primitive cell. On its own mesh of k-points, that structure's gap is 2.6 eV in r²SCAN.", "No moments survive from a start with parallel spins.", "The band gap is indirect, from the zone-boundary point k = (1, 0, −0.5) to the zone-boundary point k = (0.5, 0.5, −0.5). The least direct gap lies at the zone-boundary point k = (1, 0, 0). Here k is in the reciprocal axes of the conventional cell."]}, "run_times": {"relaxation_and_ground_state": ["The learned potential PET-MAD, first guess at the structure, which DFT may not use (8 atoms): 12 s on 4 vCPUs (AMD EPYC).", "r²SCAN single point, 2 runs (8 atoms): 12 s (72 k-points, spin-polarised) and 13 s (270 k-points) on 4 vCPUs (Intel Xeon).", "r²SCAN relaxation (8 atoms, 72 k-points, 4 steps): 12 s on 4 vCPUs (Intel Xeon).", "r²SCAN single point with band energies, 2 runs (8 atoms, 72 k-points): 9 s (bands at 47 k-points) and 10 s (bands at 130 k-points) on 4 vCPUs (Intel Xeon).", "Together these used 4.5 vCPU-minutes."]}}